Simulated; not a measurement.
{"formula": "La4Ni2Ag5", "space_group": "P2/m", "property": "relaxed structure and formation energy", "method": {"name": "r²SCAN", "program": "dft", "known_error": "On alloys and other crystals with few anions or none in our tests, it missed measured formation enthalpies by 0.05 eV per atom and volumes by 1.5% on average. Its competing phases and elements may have used any of our builds. Put on one zero, their energies agreed within 0.13 meV per atom in nine of ten, but about one magnetic run in fifty ended in another state."}, "notes": ["A learned potential took the relaxation's first steps, and DFT finished it. No distortion of lower symmetry was looked for, except any that an order of spins or orbitals brings, so the crystal may be unstable against one.", "The hull is built from a list of measured and predicted phases of these elements, in the same method. Most of those were relaxed by a learned potential and then loosely by DFT, which in a few left the potential's cell as it was.", "In our tests the cohesive energies of 22 transition metals missed by 0.4 eV per atom on average, and a compound carries its elements' errors in proportion.", "The states at the Fermi level are averaged over about 0.1 eV.", "A label such as La1 counts that element's sites, in the structure's order.", "The formation energy is relative to double hcp La, ferromagnetic fcc Ni and fcc Ag.", "Our list of phases has no other structure of this formula, so none was compared."], "values": {"formation_energy_eV_per_atom": -0.251, "energy_above_hull_meV_per_atom": 48, "cohesive_energy_eV_per_atom": 3.83, "band_gap_eV": 0.0, "states_at_fermi_level_per_eV_per_atom": 0.73, "unenhanced_sommerfeld_coefficient_mJ_per_K2_per_mol_of_atoms": 1.72, "density_g_per_cm3": 7.68, "volume_Å3_per_atom": 23.84, "magnetic_order": "none", "dimensions_of_bonding": 3, "is_polar": false, "nearest_neighbours_Å": {"Ni–Ni": 2.46, "Ni–Ag": 2.74, "Ag–Ag": 2.88, "La–Ni": 2.91}, "neighbours": {"La1": "4 Ni (2 at 2.97 and 2 at 3.09 Å), 6 Ag (2 at 3.21, 2 at 3.25 and 2 at 3.32 Å) and 5 La at 3.82 to 4.00 Å", "La2": "2 Ni at 2.91 Å, 8 Ag (2 at 3.19, 4 at 3.23 and 2 at 3.31 Å) and 4 La (1 at 3.82, 1 at 3.89 and 2 at 4.00 Å)", "Ni": "1 Ni at 2.46 Å, 2 Ag at 2.74 and 2.77 Å and 6 La (2 at 2.91, 2 at 2.97 and 2 at 3.09 Å)", "Ag1": "4 Ag (2 at 2.88 and 2 at 3.03 Å) and 4 La at 3.23 Å", "Ag2": "1 Ni at 2.77 Å, 3 Ag (1 at 2.99, 1 at 3.03 and 1 at 3.49 Å) and 6 La (2 at 3.19, 2 at 3.25 and 2 at 3.32 Å)", "Ag3": "1 Ni at 2.74 Å, 3 Ag (1 at 2.88, 1 at 3.11 and 1 at 3.49 Å) and 6 La (2 at 3.21, 2 at 3.23 and 2 at 3.31 Å)"}, "lowest_mixture_of_other_formulas": [{"formula": "LaAg2", "space_group": "Imma", "share_of_atoms": 0.545, "formation_energy_eV_per_atom": -0.3, "structure_is_from": "the Materials Project"}, {"formula": "La2Ni2Ag", "space_group": "Cmmm", "share_of_atoms": 0.455, "formation_energy_eV_per_atom": -0.296, "structure_is_from": "Alexandria"}], "energy_above_that_mixture_meV_per_atom": 48}, "structure": {"cell": {"a": 7.419, "b": 4.004, "c": 8.841, "beta": 92.84}, "sites": [["La", "2m", 0.2711, 0, 0.5913], ["La", "2m", 0.2988, 0, 0.1533], ["Ni", "2n", 0.4337, 0.5, 0.3698], ["Ag", "1b", 0, 0.5, 0], ["Ag", "2n", 0.0598, 0.5, 0.3411], ["Ag", "2n", 0.3491, 0.5, 0.8715]], "relaxed_in": "r²SCAN", "before_relaxation": {"source": "a calculated one from the Alexandria database", "space_group": "P2/m", "cell": {"a": 7.495, "b": 4.016, "c": 8.9, "beta": 93.71}, "sites": [["La", "2m", 0.2713, 0, 0.5847], ["La", "2m", 0.3019, 0, 0.152], ["Ni", "2n", 0.4308, 0.5, 0.3687], ["Ag", "1b", 0, 0.5, 0], ["Ag", "2n", 0.0555, 0.5, 0.3371], ["Ag", "2n", 0.3466, 0.5, 0.8678]]}}, "notes_on_the_results": {"notes": ["No lower state came from starting with parallel or opposed spins."]}, "run_times": {"relaxation_and_ground_state": ["The learned potential PET-OMat, first guess at the structure, which DFT may not use (11 atoms): 12 s on 4 vCPUs (AMD EPYC).", "r²SCAN single point, 3 runs (11 atoms): from 28 s (144 k-points, light settings) to 46 s (36 k-points, spin-polarised) on 4 vCPUs (Intel Xeon), summing to 1.9 min.", "r²SCAN single point, 9 runs: from 9 s to 47 s (both of those: 11 atoms, 120 k-points, spin-polarised, light settings) on 16 vCPUs, summing to 3.1 min.", "r²SCAN relaxation (11 atoms, 140 k-points, 8 steps): 19 s on 16 vCPUs (AMD EPYC).", "r²SCAN single point with band energies (11 atoms, 168 k-points, bands at 251 k-points): 19 s on 16 vCPUs (AMD EPYC).", "Together these used 68 vCPU-minutes."]}}